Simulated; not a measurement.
{"formula": "Cd5TeS4", "space_group": "R3m", "property": "second-order optical susceptibility", "method": {"name": "r²SCAN perturbation theory to third order, for the electrons at low frequency with the ions held, on the structure from r²SCAN+rVV10", "program": "The DFT code, with our own scripts for the figures over directions", "known_error": "The error of these figures isn't known, since our tests against measurement counted no such run."}, "notes": ["The response has local fields but no excitons, and keeps r²SCAN's own gap, which is about 0.2 eV on its k-mesh, though a mesh can miss the band edges.", "The remaining notes are on the crystal's structure and ground state.", "With spin–orbit coupling a gap in r²SCAN+rVV10 is usually too narrow, so it needn't be nearer the real one than the gap without."], "caution": "Some of these results are doubtful; see the notes after them.", "structure": {"cell": {"a": 4.226, "c": 51.896}, "sites": [["Cd", "3a", 0, 0, 0], ["Cd", "3a", 0, 0, 0.1909], ["Cd", "3a", 0, 0, 0.3966], ["Cd", "3a", 0, 0, 0.5883], ["Cd", "3a", 0, 0, 0.7938], ["Te", "3a", 0, 0, 0.6425], ["S", "3a", 0, 0, 0.0485], ["S", "3a", 0, 0, 0.2399], ["S", "3a", 0, 0, 0.4456], ["S", "3a", 0, 0, 0.8427]], "relaxed_in": "r²SCAN+rVV10", "starting_structure": "a calculated one from the Alexandria database"}, "values": {"powder_d_pm_per_V": null, "largest_d_with_pump_and_harmonic_polarised_alike_pm_per_V": null}, "ground_state": {"method": "r²SCAN+rVV10", "program": "dft", "energy_above_hull_meV_per_atom": 33, "magnetic_order": "none"}, "notes_on_the_results": {"notes": ["This run failed a check, so its figures are only in these notes, as calculated, and aren't given as values. In r²SCAN+rVV10 the gap is only 0.15 eV, under our limit of 0.3 eV, below which a response of third order may be far off. In r²SCAN+rVV10 the least direct gap is only 0.15 eV, under our limit of 0.7 eV, below which a response of third order depends strongly on the gap, and may not be converged.", "d = χ⁽²⁾/2 in pm/V, with x along a and z along c: d₃₁ = +120, d₃₃ = +83.1, d₂₂ = −10.7, and symmetry gives the rest.", "Kurtz and Perry's root mean square over orientations, as for a powder, is 133 pm/V. With the pump and its harmonic polarised alike, d reaches 163 pm/V, at θ = 50° from z and φ = 30° from x.", "The electrons' refractive index at low frequency is 2.577 for light polarised across c and 2.456 along it. Miller's ratio, the powder's d over the cube of the mean susceptibility of 5.44, is 0.828 pm/V. The run bounds its own numerical error at 0.02 pm/V in an entry of d.", "Spin–orbit coupling, which this response leaves out, closes the crystal's calculated gap, and if it closes the real one these values don't hold.", "The remaining notes are on the crystal's structure and ground state.", "Another structure of this formula, one from the Materials Project in space group I-4m2, lies 10 meV per atom below the crystal.", "In r²SCAN+rVV10, a gap as narrow as this crystal's is often half the real one, or less."]}, "run_times": {"this_property": ["r²SCAN DFPT Raman tensors and χ⁽²⁾ with their ground state (10 atoms, 49 k-points, 1,323-point k-mesh for the density and further k-points of its own for the field's response): 21 min on 16 vCPUs (AMD EPYC)."]}}